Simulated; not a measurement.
{"formula": "Rb2Na2ZrTe4", "space_group": "C222", "property": "electric field gradients and quadrupole couplings", "method": {"name": "r²SCAN+rVV10", "program": "dft", "known_error": "In our tests on 74 crystals, 83 quadrupole couplings of various elements lay typically 10% from the measured ones, and within 25% four times in five, though small ones can be far off."}, "notes": ["The gradients are for atoms at rest. Vzz is the tensor's principal value of largest size. A coupling is the size of eQVzz/h, for the isotope's tabulated quadrupole moment Q (Stone, IAEA, INDC(NDS)-0833, 2021). A site's number counts its element's sites in the structure's order.", "Spin–orbit coupling is left out, which can move the gradients at and beside Te. In our tests it moved some heavy elements' by next to nothing, and Bi's in Bi₂Se₃ by over half.", "The remaining notes are on the crystal's structure and ground state.", "The gap in r²SCAN+rVV10 is typically 20 to 30% too narrow, by our tests."], "caution": "Some of these results are doubtful; see the notes after them.", "values": {"sites": {"Rb": {"Vzz_1e21_V_per_m2": 2.29, "asymmetry": 0.71, "isotope": "87Rb", "quadrupole_coupling_size_MHz": 7.38, "highest_NQR_line_MHz": 3.98}, "Na1": {"Vzz_1e21_V_per_m2": -0.7, "asymmetry": 0.07, "Vzz_axis": "along a", "isotope": "23Na", "quadrupole_coupling_size_MHz": 1.77, "highest_NQR_line_MHz": 0.886}, "Na2": {"Vzz_1e21_V_per_m2": -0.73, "asymmetry": 0.02, "Vzz_axis": "along c", "isotope": "23Na", "quadrupole_coupling_size_MHz": 1.82, "highest_NQR_line_MHz": 0.912}, "Zr": {"Vzz_1e21_V_per_m2": -2.19, "asymmetry": 0.17, "isotope": "91Zr", "quadrupole_coupling_size_MHz": 9.34, "highest_NQR_line_MHz": 2.79}, "Te": {"Vzz_1e21_V_per_m2": -3.48, "asymmetry": 0.87}}}, "structure": {"cell": {"a": 7.065, "b": 14.867, "c": 7.008}, "sites": [["Rb", "4k", 0.25, 0.25, 0.2534], ["Na", "2a", 0, 0, 0], ["Na", "2c", 0.5, 0, 0.5], ["Zr", "2b", 0, 0.5, 0], ["Te", "8l", 0.2193, 0.3868, 0.78]], "relaxed_in": "r²SCAN+rVV10", "starting_structure": "a calculated one, made by putting other elements into a structure from the Materials Project or the Crystallography Open Database and relaxing it with the learned potential PET-OMat"}, "ground_state": {"method": "r²SCAN+rVV10", "program": "dft", "energy_above_hull_meV_per_atom": 60, "magnetic_order": "none"}, "notes_on_the_results": {"notes": ["Where the asymmetry is near 1, Vzz's sign and axis say little."]}, "run_times": {"this_property": ["r²SCAN+rVV10 single point with electric field gradients (9 atoms, 120 k-points): 55 s on 4 vCPUs (Intel Xeon)."]}}